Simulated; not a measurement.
{"series": "Loss of X from SnX as a radical, in the gas", "what_changes": "the ligand X", "about": "These values are gathered from the members' own records, and the series may have further members that aren't given here. A pair of members is compared in the methods that have both. The methods disagree on it if two put it in opposite orders, each by more than any stated margin, and it's otherwise too close to tell if one is within that margin. Signs are counted likewise. A percentage is null where the mean size is within the margin. Agreement between methods doesn't show that they're right.", "quantities": [{"quantity": "the reaction's enthalpy at 298 K, in kJ/mol", "methods_and_checks": ["Single points, in Gaussian bases, on PBE0-D3(BJ) structures, with shared vibrational and spin–orbit terms. CCSD(T) is in a triple-zeta basis, with MP2's correction to quadruple zeta. A member may never have been made. The check that follows covers only the members that are marked as within it. On 36 measured main-group bond enthalpies (nearly all to H, halogens or alkyls, and none of them to Ga or In), ωB97M-V is off by a mean of 10 kJ/mol (3.1%), and passes the marks that were set beforehand."], "members": [{"member": "SnH (X = H)", "note": "It's within the check. SnH has a degenerate ground state, whose spin–orbit lowering (about 13 kJ/mol to first order) is treated only roughly, and may be missed in part or wholly. Every method shares that error. Sn has a degenerate ground state, whose spin–orbit lowering (about 31 kJ/mol to first order) is treated only roughly, and may be missed in part or wholly. Every method shares that error.", "ωB97M-V": 237.0, "PBE0-D3(BJ)": 229.0, "r²SCAN-D4": 235.2, "ωB97M(2)": 234.2, "CCSD(T)": 233.7}, {"member": "SnMe (X = Me)", "note": "It's within the check. SnMe has a degenerate ground state, whose spin–orbit lowering (about 13 kJ/mol to first order) is treated only roughly, and may be missed in part or wholly. Every method shares that error. Sn has a degenerate ground state, whose spin–orbit lowering (about 31 kJ/mol to first order) is treated only roughly, and may be missed in part or wholly. Every method shares that error.", "ωB97M-V": 209.9, "PBE0-D3(BJ)": 206.7, "r²SCAN-D4": 195.5, "ωB97M(2)": 210.3, "CCSD(T)": 203.6}, {"member": "SnEt (X = Et)", "note": "It's within the check. Sn has a degenerate ground state, whose spin–orbit lowering (about 31 kJ/mol to first order) is treated only roughly, and may be missed in part or wholly. Every method shares that error.", "ωB97M-V": 174.2, "PBE0-D3(BJ)": 170.7, "r²SCAN-D4": 158.8, "ωB97M(2)": 177.7, "CCSD(T)": 173.5}, {"member": "SnF (X = F)", "note": "It's within the check. SnF has a degenerate ground state, whose spin–orbit lowering (about 13 kJ/mol to first order) is treated only roughly, and may be missed in part or wholly. Every method shares that error. Sn has a degenerate ground state, whose spin–orbit lowering (about 31 kJ/mol to first order) is treated only roughly, and may be missed in part or wholly. Every method shares that error.", "ωB97M-V": 465.8, "PBE0-D3(BJ)": 455.9, "r²SCAN-D4": 471.3, "ωB97M(2)": 464.6, "CCSD(T)": 457.5}, {"member": "SnCl (X = Cl)", "note": "It's within the check. SnCl has a degenerate ground state, whose spin–orbit lowering (about 13 kJ/mol to first order) is treated only roughly, and may be missed in part or wholly. Every method shares that error. Sn has a degenerate ground state, whose spin–orbit lowering (about 31 kJ/mol to first order) is treated only roughly, and may be missed in part or wholly. Every method shares that error.", "ωB97M-V": 365.4, "PBE0-D3(BJ)": 366.0, "r²SCAN-D4": 372.2, "ωB97M(2)": 361.0, "CCSD(T)": 353.0}, {"member": "SnBr (X = Br)", "note": "It's within the check. SnBr has a degenerate ground state, whose spin–orbit lowering (about 14 kJ/mol to first order) is treated only roughly, and may be missed in part or wholly. Every method shares that error. Sn has a degenerate ground state, whose spin–orbit lowering (about 31 kJ/mol to first order) is treated only roughly, and may be missed in part or wholly. Every method shares that error.", "ωB97M-V": 303.9, "PBE0-D3(BJ)": 316.1, "r²SCAN-D4": 322.3, "ωB97M(2)": 311.0, "CCSD(T)": 305.6}, {"member": "SnI (X = I)", "note": "It's within the check. SnI has a degenerate ground state, whose spin–orbit lowering (about 15 kJ/mol to first order) is treated only roughly, and may be missed in part or wholly. Every method shares that error. Sn has a degenerate ground state, whose spin–orbit lowering (about 31 kJ/mol to first order) is treated only roughly, and may be missed in part or wholly. Every method shares that error.", "ωB97M-V": 240.4, "PBE0-D3(BJ)": 258.0, "r²SCAN-D4": 259.7, "ωB97M(2)": 251.2, "CCSD(T)": 246.7}, {"member": "Sn(NMe2) (X = NMe2, dimethylamido)", "note": "Sn has a degenerate ground state, whose spin–orbit lowering (about 31 kJ/mol to first order) is treated only roughly, and may be missed in part or wholly. Every method shares that error.", "ωB97M-V": 227.5, "PBE0-D3(BJ)": 226.3, "r²SCAN-D4": 224.6, "ωB97M(2)": 239.5, "CCSD(T)": 235.9}, {"member": "Sn(OH) (X = OH, hydroxo)", "note": "Sn has a degenerate ground state, whose spin–orbit lowering (about 31 kJ/mol to first order) is treated only roughly, and may be missed in part or wholly. Every method shares that error.", "ωB97M-V": 344.8, "PBE0-D3(BJ)": 337.9, "r²SCAN-D4": 345.9, "ωB97M(2)": 350.2, "CCSD(T)": 342.0}], "agreement": {"margin": 4.0, "all methods": {"on_each_member's_sign": {"agree": 9, "disagree": 0}, "on_each_pair's_order": {"agree": 34, "disagree": 1, "too_close_to_tell": 1}}, "PBE0-D3(BJ) against ωB97M-V": {"on_each_member's_sign": {"agree": 9, "disagree": 0}, "on_each_pair's_order": {"agree": 34, "disagree": 0, "too_close_to_tell": 2}, "mean_difference": -0.256, "mean_absolute_difference_as_percent_of_the_mean_size": 2.5, "mean_absolute_difference_in_changes_between_members_as_percent_of_their_mean_size": 9.7}, "r²SCAN-D4 against ωB97M-V": {"on_each_member's_sign": {"agree": 9, "disagree": 0}, "on_each_pair's_order": {"agree": 35, "disagree": 0, "too_close_to_tell": 1}, "mean_difference": 1.84, "mean_absolute_difference_as_percent_of_the_mean_size": 3.3, "mean_absolute_difference_in_changes_between_members_as_percent_of_their_mean_size": 13.6}, "ωB97M(2) against ωB97M-V": {"on_each_member's_sign": {"agree": 9, "disagree": 0}, "on_each_pair's_order": {"agree": 34, "disagree": 1, "too_close_to_tell": 1}, "mean_difference": 3.42, "mean_absolute_difference_as_percent_of_the_mean_size": 1.9, "mean_absolute_difference_in_changes_between_members_as_percent_of_their_mean_size": 6.6}, "CCSD(T) against ωB97M-V": {"on_each_member's_sign": {"agree": 9, "disagree": 0}, "on_each_pair's_order": {"agree": 34, "disagree": 0, "too_close_to_tell": 2}, "mean_difference": -1.93, "mean_absolute_difference_as_percent_of_the_mean_size": 2.0, "mean_absolute_difference_in_changes_between_members_as_percent_of_their_mean_size": 7.5}}}, {"quantity": "the length of the bond that breaks, in Å", "methods_and_checks": ["Relaxed in PBE0-D3(BJ), in the DFT code. On 33 measured gas-phase bond lengths, PBE0-D3(BJ) is off by a mean of 0.009 Å (0.5%), and passes the marks that were set beforehand."], "members": [{"member": "SnH (X = H)", "PBE0-D3(BJ)": 1.779}, {"member": "SnMe (X = Me)", "PBE0-D3(BJ)": 2.191}, {"member": "SnEt (X = Et)", "PBE0-D3(BJ)": 2.199}, {"member": "SnF (X = F)", "PBE0-D3(BJ)": 1.949}, {"member": "SnCl (X = Cl)", "PBE0-D3(BJ)": 2.369}, {"member": "SnBr (X = Br)", "PBE0-D3(BJ)": 2.514}, {"member": "SnI (X = I)", "PBE0-D3(BJ)": 2.717}, {"member": "Sn(NMe2) (X = NMe2, dimethylamido)", "PBE0-D3(BJ)": 2.028}, {"member": "Sn(OH) (X = OH, hydroxo)", "PBE0-D3(BJ)": 1.985}]}]}